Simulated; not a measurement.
{"formula": "Sr2Cu2ZrS5", "space_group": "C2/m", "property": "effective masses", "method": {"name": "r²SCAN without spin–orbit coupling or phonons, as the bare bands' conductivity masses, averaged over each edge's carriers at 300 K", "program": "The DFT code and BoltzTraP2 26.3.1"}, "notes": ["A carrier's mass is the harmonic mean over directions.", "The distance to the next band is the least at one k-point, among the states within 0.1 eV of the edge.", "Coordinates of k are in the reciprocal axes of the conventional cell.", "The remaining notes are on the crystal's structure and ground state.", "r²SCAN puts Cu's and Ag's filled d levels too high, so such a compound's gap is typically 0.6 to 1.1 eV too narrow, and can close."], "caution": "Some of these results are doubtful; see the notes after them.", "structure": {"cell": {"a": 13.078, "b": 3.877, "c": 9.118, "beta": 116.47}, "sites": [["Sr", "4i", 0.1741, 0, 0.7021], ["Cu", "4i", 0.4444, 0, 0.7079], ["Zr", "2a", 0, 0, 0], ["S", "2d", 0, 0.5, 0.5], ["S", "4i", 0.1536, 0, 0.3011], ["S", "4i", 0.385, 0, 0.057]], "relaxed_in": "r²SCAN", "starting_structure": "a calculated one, made by putting other elements into a structure from the Materials Project or the Crystallography Open Database and relaxing it with the learned potential PET-OMat"}, "values": {"electron_mass_mₑ": 0.57, "electron_masses_by_direction_mₑ": {"along b": 0.31, "at 26° from c": 0.56, "at 26° from the normal to the bc plane": 3.3}, "electron_density_of_states_mass_mₑ": 0.74, "effective_density_of_conduction_states_at_300_K_per_cm3": 1.6e+19, "conduction_bottom_at": "zone-boundary point k = (1, 0, 0)", "distance_to_the_next_conduction_band_eV": 1.34, "hole_mass_mₑ": 0.84, "hole_masses_by_direction_mₑ": {"along b": 0.44, "at 6° from c": 1.3, "at 6° from the normal to the bc plane": 1.9}, "hole_density_of_states_mass_mₑ": 0.94, "effective_density_of_valence_states_at_300_K_per_cm3": 2.3e+19, "valence_top_at": "Γ", "distance_to_the_next_valence_band_eV": 0.07}, "ground_state": {"method": "r²SCAN", "program": "dft", "energy_above_hull_meV_per_atom": 0, "magnetic_order": "none"}, "notes_on_the_results": {"notes": ["The gap of these bands, 0.29 eV, is well under HSE06's with spin–orbit coupling, 0.91, so their edges may be other states than the real ones, or have other shapes."], "on_the_method": {"known_error": "These bands' gap is far from HSE06's, which our tests don't cover, and a light band's mass can then be off by a factor of two or more."}}, "run_times": {"this_property": ["r²SCAN single point with band energies, 5 runs (10 atoms, 108 k-points): from 8 s (bands at 320 k-points) to 14 s (bands at 275 k-points) on 16 vCPUs, summing to 54 s.", "BoltzTraP2, band interpolation and Boltzmann transport (10 atoms, 4 bands, 580 irreducible k-points): 6 s on 4 vCPUs (Intel Xeon).", "Together these used 15 vCPU-minutes."]}}